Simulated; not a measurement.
{"formula": "Ba4Ga4SnSe12", "space_group": "P-42_1c", "property": "the gap and the moments in a hybrid functional", "method": {"name": "a hybrid functional, starting from the crystal as relaxed in r²SCAN+rVV10", "program": "dft", "settings": {"hybrid": "r2SCAN0"}, "run_in": "r²SCAN0", "as_run": ["The DFT code calculated the crystal as relaxed in r²SCAN+rVV10, with no atom moved, in r²SCAN0, which has 25% exact exchange at every range, with the rest of exchange and correlation from r²SCAN."], "in_general": "Bands and any moments are made self-consistent in the hybrid from the ground state's magnetic order, with atoms held and without spin–orbit coupling. The less a crystal screens, the more exact exchange it needs. In our tests against 125 nonmagnetic solids' measured gaps, HSE06 was mostly nearer where PBE0 gave under 5 eV, which averaged 0.5 too wide. PBE0 was nearer above. Beyond 6.5 eV both fell short. The DFT code gives the levels and the moments, and our own scripts find the band edges among them."}, "notes": ["The DFT code calculated the crystal as relaxed in r²SCAN+rVV10, with no atom moved, in r²SCAN0, which has 25% exact exchange at every range, with the rest of exchange and correlation from r²SCAN."], "values": {"band_gap_by_r²SCAN0_in_eV": 3.36}, "structure": {"cell": {"a": 13.663, "c": 6.487}, "sites": [["Ba", "8e", 0.0207, 0.3062, 0.4534], ["Ga", "8e", 0.1431, 0.7556, 0.9477], ["Sn", "2a", 0, 0, 0], ["Se", "8e", 0.0138, 0.6417, 0.9559], ["Se", "8e", 0.0919, 0.8947, 0.7422], ["Se", "8e", 0.1961, 0.794, 0.2924]], "relaxed_in": "r²SCAN+rVV10", "starting_structure": "a measured one from the Crystallography Open Database"}, "notes_on_the_results": {"notes": ["Band gap (r²SCAN0): 3.36 eV, direct, at Γ. r²SCAN+rVV10's own gap is 1.93 eV, and direct."]}, "run_times": {"this_calculation": ["r²SCAN0 single point with band energies (42 atoms, 4 k-points, bands at 6 k-points): 2.5 min on 32 vCPUs (AMD EPYC)."]}}